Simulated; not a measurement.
{"title": "First ligand exchange, on amorphous SiO₂ with 4.1 OH per nm²: AlMe₂(OiPr) monomer binds at O–H and loses Me as CH₄", "sort": "first ligand exchange", "process": "Steps of this sort occur in a precursor's half-cycle of atomic layer deposition. These molecules and this surface are one of many combinations that were calculated for comparison, and need not be a working process.", "equation": "O–H* + AlMe₂(OiPr) → O–AlMe(OiPr)* + CH₄", "notation": "A star marks what is bound to the surface. Me is methyl and OiPr is isopropoxo. AlMe₂(OiPr) arrives as a monomer. Such compounds can form dimers or chains, and the energies leave out what it takes to part those.", "surface": "amorphous SiO₂ with 4.1 OH per nm²", "molecules": ["AlMe₂(OiPr), isopropoxodimethylaluminium (DMAI)", "CH₄, methane"], "series": [{"series": "on several surfaces: AlMe₂(OiPr) monomer binds at X–H and loses Me as CH₄", "what_changes": "the surface", "here": "amorphous SiO₂ with 4.1 OH per nm²"}, {"series": "on amorphous SiO₂ with 4.1 OH per nm²: a precursor of Al binds at O–H and loses Me as CH₄", "what_changes": "the rest of the precursor", "here": "AlMe₂(OiPr) monomer"}, {"series": "on amorphous SiO₂ with 4.1 OH per nm²: AlMe₂(OiPr) monomer loses one Me after another, the first as it arrives from the gas", "what_changes": "the number of ligands already lost", "here": 0}], "method": {"slab": "The slab was cut from a glass that the learned potential PET-MAD-S 1.6 quenched from the melt, and that r²SCAN+rVV10 relaxed to zero stress. Its lower part is held, and the cut bonds there are capped with H or OH. That potential chose which silanols to condense, and annealed the top, and r²SCAN+rVV10 then chose among several forms. This is one patch of 1.5 nm² of one glass, whose sites differ from each other and from other patches'. It has strained small rings, and hollows about 5 Å deep. For this record DFT relaxed all but the 34 held atoms of the slab's 101 (Si₂₉H₁₂O₆₀), in a periodic cell of 12.05 by 12.04 Å at 91° (1.45 nm²) that is 27.5 Å high.", "dft": "Plane-wave PAW DFT in our DFT code, with a cutoff of 540 eV (around which the plane waves fade out), the Γ point alone, Gaussian smearing of 0.01 eV and a dipole correction. Each gas is one molecule in a box, at the same cutoff. Structures were converged on r²SCAN+rVV10's own forces, to 0.03 eV/Å unless a doubt says otherwise, by our optimiser, in which a learned potential only chooses the next point. Each energy is then a single point with a search for lower electronic states, magnetic ones included. The values in HSE06-D3(BJ), rev-vdW-DF2, RPBE and ωB97M-V are such single points on r²SCAN+rVV10's structures, and not those methods' own minima or saddles. RPBE has no dispersion term, so can put a state that dispersion binds, as it does a large adsorbed molecule, far too high.", "search": "Paths were searched with the potential PET-MAD (PET-MAD-S 1.6, learned from r²SCAN without spin), with D3(BJ) added. From 24 choices of reacting atoms it relaxed 214 poses with the bonds half made, tried to climb from 32 of them to saddles, and drove the bonds from 20 other starts, and found 46 paths, repeats included. The choices were of these sorts: at an OH bonded to one Si, with that group's own hydrogen; at an OH bonded to one Si, with the proton of a neighbour, an OH bonded to one Si; at an OH bonded to one Si, with that group's own hydrogen, from a start that also touches an OH bonded to one Si. A second learned potential made 192 further searches for saddles and relaxed 200 poses of the adsorbed gas. The path that is given began as the second potential's proposal. 10 of the lowest paths were then tried in DFT. The record gives one that runs downhill from the gas if there is one, and otherwise the lowest, preferring those without side reactions. Each saddle has a negative curvature in DFT, and was followed down on both sides. A lower path, or another reaction altogether, may exist. Any barrier between the gas and the path's start wasn't searched for in DFT.", "clusters": "A value “on a cluster” is the slab's in ωB97M-V, plus the named method's less ωB97M-V's on C5H21AlO4Si2, which is cut from each structure around the reacting atoms, with H on its 5 cut bonds. A gas is its own cluster. Those runs are our DFT code's, all-electron and scalar-relativistic, with the functionals in x2c-TZVPPall with added diffuse functions, and with no counterpoise correction. CCSD(T) is on restricted Hartree–Fock orbitals, with a frozen core and frozen natural orbitals, in x2c-TZVPPall, and MP2 adds the step to x2c-QZVPPall with diffuse functions, without extrapolating. Whatever the cluster leaves out, such as most of a molecule's binding by dispersion, stays the hybrid's. As a test of the cut, the change from r²SCAN+rVV10 to ωB97M-V in the barrier differs by 0.11 eV between cluster and slab, or 18% of that value.", "zero_point_terms": "They are harmonic, from the vibrations of 16 atoms at and around the reacting bonds, with all the others held. Each is for r²SCAN+rVV10's own states, and needn't suit a method whose value is between others. None is given for a value whose free molecule isn't wholly among those atoms.", "warnings": "The optimiser's points go through the program's interface for dynamics, which can warn of a trajectory's energy whenever the search jumps to an unrelated structure. A real change of electronic state at a given structure shows against its single point, and is then listed as a doubt."}, "known_errors": ["This sort of step missed our check against measurements. Against 4 measured apparent activation energies, of silanes with silica's OH and of water with Al–CH₃, with zero-point terms added, r²SCAN+rVV10 was off by 0.27 eV on average (31% of their mean size), and too low in 2. On the same structures the error was 0.26 eV (30%) in HSE06-D3(BJ), 0.28 eV (33%) in rev-vdW-DF2, 0.48 eV (56%) in RPBE. Of 5 differences over 0.3 eV between those cases, r²SCAN+rVV10 had the right sign in 3, and was off by 0.45 eV (55%) on average. One reference was measured in supercritical CO₂, and one is our slope through two measured rates. No barrier of a metal precursor, or on a nitride, was checked. As a rough test of energies, one molecule's ligand exchanges in r²SCAN+rVV10 released this share of a whole cycle's measured heat, which includes the film's condensation: 72% for Al₂O₃.", "In 97 random steps of this kind, searched with one potential, a second search with twice the tries found a path more than 0.1 eV lower, or one with no barrier, in 16, where barriers averaged 0.9 eV. Three slower ones hadn't ended, and neither search can find a mechanism that wasn't among its routes.", "On our structures, mostly of non-metals, VASP's single points repeated 133 of r²SCAN+rVV10's barriers to 0.008 eV on average (1% of their mean size), and 159 reaction energies to 0.012 eV (1%). A finer k-mesh moved such values by under 0.01 eV on average (under 1%), and by 0.17 eV at most.", "Energies are electronic ones, extrapolated to no smearing, with no zero-point, thermal or entropy terms and no spin–orbit coupling. They hold for this slab and coverage, and the slab's size wasn't varied for this case."], "doubts": ["Some of these results are doubtful; see the notes after them."], "reacting_bonds": {"site_and_mechanism": "at an OH bonded to one Si, with the proton of a neighbour, an OH bonded to one Si", "bonds_to_form": ["H97–C107", "Al102–O98"], "bonds_to_break": ["O96–H97", "Al102–C107"], "pairs_that_the_search_drew_together": ["H99–O96"], "bonds_free_to_break_or_stay": ["O98–H99"]}, "outcome": "One saddle was found on the path.", "values": [{"quantity": "barrier", "definition": "The energy of the saddle less that of the adsorbed complex. The path itself starts 0.17 eV above the latter, and no barrier between those two was calculated.", "eV": {"r²SCAN+rVV10": 0.63, "CCSD(T) on a cluster": 0.82, "HSE06-D3(BJ)": 0.72, "rev-vdW-DF2": 0.62, "RPBE": 0.09, "ωB97M-V": 0.84}, "agreement": "The slab's 4 methods with dispersion span 0.22 eV, or 35% of r²SCAN+rVV10's value.", "zero_point_term_to_add_eV": {"r²SCAN+rVV10": -0.05}}, {"quantity": "saddle's energy from the gas", "definition": "The energy of the saddle less that of the reactants apart. It's negative where the saddle lies below the gas's level.", "eV": {"r²SCAN+rVV10": -1.2, "CCSD(T) on a cluster": -0.92, "HSE06-D3(BJ)": -1.1, "rev-vdW-DF2": -1.0, "RPBE": 0.0, "ωB97M-V": -0.91}, "agreement": "The slab's 4 methods with dispersion agree on the sign, and span 0.29 eV, or 24% of r²SCAN+rVV10's value."}, {"quantity": "reverse barrier", "definition": "The energy of the saddle less that of the path's end.", "eV": {"r²SCAN+rVV10": 1.23, "CCSD(T) on a cluster": 1.46, "HSE06-D3(BJ)": 1.21, "rev-vdW-DF2": 1.17, "RPBE": 1.39, "ωB97M-V": 1.45}, "agreement": "The slab's 4 methods with dispersion span 0.28 eV, or 23% of r²SCAN+rVV10's value.", "zero_point_term_to_add_eV": {"r²SCAN+rVV10": -0.13}}, {"quantity": "adsorption energy", "definition": "The energy of the adsorbed complex less that of the reactants apart. It's negative where the gas binds, before it reacts. Only places near the reacting sites were searched.", "eV": {"r²SCAN+rVV10": -1.82, "CCSD(T) on a cluster": -1.74, "HSE06-D3(BJ)": -1.82, "rev-vdW-DF2": -1.62, "RPBE": -0.09, "ωB97M-V": -1.75}, "agreement": "The slab's 4 methods with dispersion agree on the sign, and span 0.20 eV, or 11% of r²SCAN+rVV10's value. RPBE, without dispersion, has the same sign as r²SCAN+rVV10."}, {"quantity": "reaction energy", "definition": "The energy of the products apart less that of the reactants apart. It's negative where the step releases energy. The surface after was relaxed from this path's end, and may not be in its lowest form.", "eV": {"r²SCAN+rVV10": -3.2, "CCSD(T) on a cluster": -3.14, "HSE06-D3(BJ)": -3.07, "rev-vdW-DF2": -2.92, "RPBE": -2.12, "ωB97M-V": -3.08}, "agreement": "The slab's 4 methods with dispersion agree on the sign, and span 0.28 eV, or 9% of r²SCAN+rVV10's value. RPBE, without dispersion, has the same sign as r²SCAN+rVV10."}, {"quantity": "reaction energy before anything leaves", "definition": "The energy of the path's end less that of the reactants apart.", "eV": {"r²SCAN+rVV10": -2.42, "CCSD(T) on a cluster": -2.38, "HSE06-D3(BJ)": -2.31, "rev-vdW-DF2": -2.18, "RPBE": -1.39, "ωB97M-V": -2.35}, "agreement": "The slab's 4 methods with dispersion agree on the sign, and span 0.24 eV, or 10% of r²SCAN+rVV10's value. RPBE, without dispersion, has the same sign as r²SCAN+rVV10."}, {"quantity": "desorption energy of what leaves", "definition": "The energy of the products apart less that of the path's end. It includes the surface's relaxation afterwards, and no barrier to it was searched for.", "eV": {"r²SCAN+rVV10": -0.77, "CCSD(T) on a cluster": -0.76, "HSE06-D3(BJ)": -0.76, "rev-vdW-DF2": -0.75, "RPBE": -0.73, "ωB97M-V": -0.72}, "agreement": "The slab's 4 methods with dispersion agree on the sign, and span 0.05 eV, or 6% of r²SCAN+rVV10's value. RPBE, without dispersion, has the same sign as r²SCAN+rVV10.", "zero_point_term_to_add_eV": {"r²SCAN+rVV10": -0.04}}], "rate_constants": {"about": "log₁₀ of rates in s⁻¹ over one saddle at one site, by harmonic transition-state theory. Each takes its method's energies, and r²SCAN+rVV10's quantum vibrations of the atoms that the zero-point terms cover, with those under 50 cm⁻¹ raised to that. The spread is that of the methods with dispersion. It isn't the whole error, since tunnelling, other paths, anharmonic motion and the other atoms' entropy are left out. None is given where a barrier is too low for the theory, or from a molecule that the method binds by under 3kT. They haven't been checked against measurements, and aren't rates of growth or etching.", "tables": [{"of": "From the adsorbed complex over the saddle. The molecule can desorb instead, so this doesn't rank gases by how readily they react.", "rates": [{"celsius": 100, "log10_per_second": {"r²SCAN+rVV10": 4.4, "CCSD(T) on a cluster": 1.8, "HSE06-D3(BJ)": 3.2, "rev-vdW-DF2": 4.6, "RPBE": 11.7, "ωB97M-V": 1.5}, "spread_in_decades": 3.1}, {"celsius": 200, "log10_per_second": {"r²SCAN+rVV10": 6.1, "CCSD(T) on a cluster": 4.0, "HSE06-D3(BJ)": 5.1, "rev-vdW-DF2": 6.2, "RPBE": null, "ωB97M-V": 3.8}, "spread_in_decades": 2.4}, {"celsius": 300, "log10_per_second": {"r²SCAN+rVV10": 7.2, "CCSD(T) on a cluster": 5.5, "HSE06-D3(BJ)": 6.4, "rev-vdW-DF2": 7.3, "RPBE": null, "ωB97M-V": 5.3}, "spread_in_decades": 2.0}, {"celsius": 400, "log10_per_second": {"r²SCAN+rVV10": 8.0, "CCSD(T) on a cluster": 6.5, "HSE06-D3(BJ)": 7.3, "rev-vdW-DF2": 8.0, "RPBE": null, "ωB97M-V": 6.3}, "spread_in_decades": 1.7}]}]}, "notes": ["The search met a form of the surface 0.02 eV below the one that it began from, and energies count from the lower. A state that doesn't share that form may be too high by about as much.", "A separate search over sites and conformers found no product of this equation alone that lies more than 0.05 eV below this path's."], "states": {"about": "All of these are r²SCAN+rVV10's, unless a key names another method. An atom's number is its place in the cell, and a bonded neighbour is any atom within about 1.3 times the sum of the covalent radii, which at a saddle can be a mere contact. Energies count from the surface before the step, with any arriving gas far away. An imaginary wavenumber is from DFT's curvature along a direction that the optimiser's model gave, so its size is a lower limit. Stiff vibrations are the harmonic ones above 1300 cm⁻¹, of the atoms around the reacting bonds alone. A slab's gap and edges are those of the whole thin slab at its k-points, surface states and underside included, so they aren't the material's own. Where a molecule has no bound empty level, its LUMO is a state of its box. The dipole is the whole cell's, and is positive where its positive end is on top.", "in_order": [{"state": "the surface before the step", "is": "a minimum", "lengths_Å": {"O96–H97": 0.97, "H99–O96": 3.36, "O98–H99": 0.96}, "stiff_vibrations_per_cm": [3546, 3887], "bonded_neighbours_Å": {"O96": "H97 0.97, Si72 1.61", "H97": "O96 0.97", "O98": "H99 0.96, Si74 1.63", "H99": "O98 0.96"}, "bader_charges_e": {"O96": -1.5, "H97": 0.66, "O98": -1.43, "H99": 0.63}, "gap_eV": {"r²SCAN+rVV10": 6.2, "HSE06-D3(BJ)": 7.33}, "band_edges_from_the_vacuum_eV": {"r²SCAN+rVV10": {"highest_filled": -7.94, "lowest_empty": -1.74}, "HSE06-D3(BJ)": {"highest_filled": -8.88, "lowest_empty": -1.55}}, "dipole_e_Å": -0.35}, {"state": "the arriving gas", "is": "a molecule of AlC₅H₁₃O", "lengths_Å": {"Al102–C107": 1.95}, "bonded_neighbours_Å": {"Al102": "O114 1.70, C103 1.94, C107 1.95", "C107": "H108 1.09, H110 1.09, H109 1.09, Al102 1.95"}, "bader_charges_e": {"Al102": 2.4, "C107": -0.75}, "homo_lumo_gap_eV": {"r²SCAN+rVV10": 5.97, "HSE06-D3(BJ)": 6.39}}, {"state": "the adsorbed complex", "is": "a minimum off the path, the lowest that was found with the gas whole, which may lie at another site", "energy_eV": -1.82, "lengths_Å": {"Al102–C107": 1.95, "Al102–O94": 1.99, "O114–H99": 1.38}, "bonded_neighbours_Å": {"O94": "H95 0.97, Si72 1.67, Al102 1.99", "H99": "O98 1.08", "Al102": "O114 1.78, O94 1.99, C103 1.95, C107 1.95", "C107": "H109 1.09, H110 1.09, H108 1.10, Al102 1.95", "O114": "C112 1.44, Al102 1.78"}, "bader_charges_e": {"O94": -1.52, "H99": 0.66, "Al102": 2.46, "C107": -0.73, "O114": -1.37, "sum over the atoms from the gas": 0.12}, "gap_eV": {"r²SCAN+rVV10": 4.41, "HSE06-D3(BJ)": 5.26}, "dipole_e_Å": -0.75, "other_bonds_since_the_reactants": "O94–Al102 formed"}, {"state": "the path's start", "is": "a minimum", "energy_eV": -1.66, "lengths_Å": {"H97–C107": 2.45, "Al102–O98": 1.93, "O96–H97": 0.97, "Al102–C107": 1.97, "H99–O96": 1.46, "O98–H99": 1.02}}, {"state": "the saddle", "is": "a saddle", "energy_eV": -1.2, "lengths_Å": {"H97–C107": 1.56, "Al102–O98": 1.82, "O96–H97": 1.09, "Al102–C107": 2.06, "H99–O96": 1.05, "O98–H99": 1.42}, "angles_deg": {"O96–H97–C107": 174, "Al102–C107–H97": 79, "C107–Al102–O98": 109, "H99–O98–Al102": 103}, "imaginary_wavenumber_per_cm": 462, "bonded_neighbours_Å": {"O96": "H99 1.05, H97 1.09, Si72 1.66", "H97": "O96 1.09", "O98": "Si74 1.60, Al102 1.82", "H99": "O96 1.05", "Al102": "O114 1.79, O98 1.82, C103 1.95, C107 2.06", "C107": "H108 1.09, H109 1.10, H110 1.10, Al102 2.06"}, "bader_charges_e": {"O96": -1.44, "H97": 0.58, "O98": -1.64, "H99": 0.68, "Al102": 2.48, "C107": -0.73}, "gap_eV": {"r²SCAN+rVV10": 4.92, "HSE06-D3(BJ)": 5.8}, "dipole_e_Å": -0.32}, {"state": "the path's end", "is": "a minimum", "energy_eV": -2.42, "lengths_Å": {"H97–C107": 1.09, "Al102–O98": 1.72, "O96–H97": 2.91, "Al102–C107": 2.69, "H99–O96": 0.97, "O98–H99": 1.76}, "bonded_neighbours_Å": {"O96": "H99 0.97, Si72 1.62", "H97": "C107 1.09", "O98": "Si74 1.61, Al102 1.72", "H99": "O96 0.97", "Al102": "O114 1.72, O98 1.72, C103 1.93", "C107": "H108 1.09, H109 1.09, H97 1.09, H110 1.10"}, "bader_charges_e": {"O96": -1.49, "H97": 0.0, "O98": -1.68, "H99": 0.65, "Al102": 2.48, "C107": -0.06}, "gap_eV": {"r²SCAN+rVV10": 5.87, "HSE06-D3(BJ)": 6.85}, "dipole_e_Å": 0.16}, {"state": "the surface after the step", "is": "a minimum", "lengths_Å": {"Al102–O98": 1.73, "H99–O96": 0.99, "O98–H99": 2.39}, "stiff_vibrations_per_cm": [1310, 1446, 1450, 3019, 3083, 3097, 3263], "bonded_neighbours_Å": {"O96": "H99 0.99, Si72 1.67, Al102 1.90", "O98": "Si74 1.57, Al102 1.73", "H99": "O96 0.99", "Al102": "O98 1.73, O114 1.78, O96 1.90, C103 1.93"}, "bader_charges_e": {"O96": -1.54, "O98": -1.68, "H99": 0.66, "Al102": 2.52}, "gap_eV": {"r²SCAN+rVV10": 5.29, "HSE06-D3(BJ)": 6.23}, "band_edges_from_the_vacuum_eV": {"r²SCAN+rVV10": {"highest_filled": -7.11, "lowest_empty": -1.82}, "HSE06-D3(BJ)": {"highest_filled": -7.83, "lowest_empty": -1.6}}, "dipole_e_Å": -0.42, "other_bonds_since_the_reactants": "O96–Al102 formed"}, {"state": "the leaving gas", "is": "a molecule of CH₄", "lengths_Å": {"H97–C107": 1.09}, "bonded_neighbours_Å": {"H97": "C107 1.09", "C107": "H110 1.09, H97 1.09, H108 1.09, H109 1.09"}, "bader_charges_e": {"H97": 0.0, "C107": 0.02}, "homo_lumo_gap_eV": {"r²SCAN+rVV10": 9.74, "HSE06-D3(BJ)": 10.18}}]}, "structures": {"about": "Positions in Å of the reacting groups and the atoms that hold them, with the vacuum along +z. The slab is periodic in its plane, so two bonded atoms may be printed a cell apart. The minima and saddles are r²SCAN+rVV10's.", "the path's start": "Si72 8.17 6.59 14.73; Si74 7.52 1.81 14.77; O96 7.86 5.30 15.72; H97 7.68 5.55 16.63; O98 7.83 2.85 16.00; H99 7.79 3.84 15.75; Al102 8.74 2.67 17.69; C103 8.31 0.82 18.17; H104 8.42 0.64 19.25; H105 8.95 0.10 17.67; H106 7.27 0.56 17.93; C107 8.04 4.23 18.67; H108 7.00 4.45 18.42; H109 8.63 5.14 18.50; H110 8.05 4.08 19.75; C111 12.83 2.95 17.62; C112 11.44 3.21 18.18; C113 11.19 2.37 19.42; O114 10.44 2.95 17.16; H115 12.99 3.50 16.69; H116 12.97 1.88 17.42; H117 13.58 3.27 18.34; H118 11.36 4.28 18.44; H119 10.23 2.60 19.89; H120 11.21 1.31 19.17; H121 11.96 2.57 20.17", "the saddle": "Si72 8.18 6.55 14.73; Si74 7.51 1.84 14.81; O96 7.76 5.26 15.68; H97 8.05 5.18 16.73; O98 7.81 2.89 15.98; H99 7.71 4.22 15.51; Al102 8.58 3.09 17.62; C103 7.69 1.91 18.89; H104 8.07 2.00 19.91; H105 7.78 0.85 18.62; H106 6.62 2.13 18.93; C107 8.32 5.03 18.27; H108 7.32 5.24 18.66; H109 8.78 5.99 18.01; H110 8.92 4.73 19.14; C111 12.61 3.21 18.13; C112 11.20 2.79 18.49; C113 11.17 1.36 19.02; O114 10.33 2.92 17.33; H115 12.66 4.26 17.85; H116 12.97 2.61 17.30; H117 13.27 3.05 18.99; H118 10.82 3.46 19.28; H119 10.16 1.03 19.24; H120 11.62 0.68 18.30; H121 11.75 1.30 19.95", "the path's end": "Si72 8.28 6.38 14.69; Si74 7.40 1.78 14.83; O96 8.55 5.00 15.50; H97 6.95 4.63 17.89; O98 7.45 2.69 16.16; H99 7.92 4.27 15.53; Al102 8.16 2.56 17.72; C103 7.15 1.91 19.23; H104 7.62 2.17 20.18; H105 7.08 0.82 19.19; H106 6.13 2.29 19.24; C107 7.74 5.11 18.47; H108 7.52 5.04 19.53; H109 7.78 6.14 18.13; H110 8.74 4.69 18.26; C111 12.06 3.13 18.43; C112 10.73 2.51 18.81; C113 10.88 1.09 19.32; O114 9.88 2.52 17.64; H115 11.93 4.14 18.05; H116 12.55 2.53 17.65; H117 12.72 3.17 19.30; H118 10.26 3.13 19.59; H119 9.91 0.66 19.58; H120 11.34 0.46 18.55; H121 11.52 1.07 20.21"}, "notes_on_the_results": {"doubts": ["The products apart lie below the path's end, so the surface or the molecule has rearranged, and the desorption energy is no plain binding energy."]}, "run_times": ["search for the step's paths with the learned potential PET-MAD and D3(BJ) (121 atoms): 4,558 s on 16 vCPUs (AMD EPYC).", "first guesses at the step's saddles with the learned potential PET-MAD and D3(BJ) (121 atoms): 640 s on 16 vCPUs (AMD EPYC).", "searches for saddles and their ends with a learned potential, and not DFT, 3 runs (121 atoms): 34 to 194 s each on one shared H100.", "turning groups about their bonds, with no energies: 3 s on 4 vCPUs (AMD EPYC).", "relaxations with a learned potential, and not DFT, 2 runs (116 to 121 atoms): 63 to 88 s each on one shared H100.", "checks of the proposed structures with the learned potential PET-MAD and D3(BJ), 2 runs (121 atoms): 49 to 424 s each on 8 vCPUs (AMD EPYC).", "r²SCAN+rVV10 relaxation in our DFT code, with the learned potential PET-MAD choosing the steps, 12 runs (101 to 121 atoms): 30 to 138 s each on 16 vCPUs (AMD EPYC, Intel Xeon).", "r²SCAN+rVV10 single point in our DFT code, with a search for lower electronic states, 15 runs (101 to 121 atoms): 40 to 230 s each on 16 vCPUs (AMD EPYC, AMD EPYC 9755, AMD EPYC 9R45, Intel Xeon, Intel Xeon Platinum 8259CL).", "r²SCAN+rVV10 relaxation of a molecule in our DFT code, with the learned potential PET-MAD choosing the steps, 3 runs (5 to 20 atoms): 16 to 46 s each on 8 vCPUs (AMD EPYC).", "r²SCAN+rVV10 single point of a molecule in our DFT code, with a search for lower electronic states, 3 runs (5 to 20 atoms): 24 to 35 s each on 8 vCPUs (AMD EPYC).", "r²SCAN+rVV10 search for saddles and their ends in our DFT code, with the learned potential PET-MAD choosing the steps (121 atoms): 2,178 s on 16 vCPUs (Intel Xeon).", "search for the lowest product with the learned potential PET-MAD and D3(BJ) (121 atoms): 717 s on 16 vCPUs (AMD EPYC).", "rev-vdW-DF2 single point of a molecule in our DFT code, with a search for lower electronic states, 2 runs (5 to 20 atoms): 19 to 29 s each on 8 vCPUs (AMD EPYC).", "RPBE single point of a molecule in our DFT code, with a search for lower electronic states, 2 runs (5 to 20 atoms): 10 to 18 s each on 8 vCPUs (AMD EPYC).", "HSE06-D3(BJ) single point of a molecule in our DFT code, with a search for lower electronic states (20 atoms): 15 s on one H200.", "ωB97M-V single point of a molecule in our DFT code, with a search for lower electronic states (20 atoms): 18 s on one H200.", "HSE06-D3(BJ) single point of a molecule in our DFT code, with a search for lower electronic states (5 atoms): 17 s on 8 vCPUs (AMD EPYC).", "ωB97M-V single point of a molecule in our DFT code, with a search for lower electronic states (5 atoms): 50 s on 8 vCPUs (AMD EPYC).", "rev-vdW-DF2 single point in our DFT code, with a search for lower electronic states (101 atoms): 66 s on 16 vCPUs (Intel Xeon).", "RPBE single point in our DFT code, with a search for lower electronic states (101 atoms): 17 s on 16 vCPUs (AMD EPYC).", "HSE06-D3(BJ) single point in our DFT code, with a search for lower electronic states (101 atoms): 14 s on one H100.", "ωB97M-V single point in our DFT code, with a search for lower electronic states (101 atoms): 26 s on one H100.", "rev-vdW-DF2 single points on 4 structures in our DFT code, with a search for lower electronic states (121 atoms): 593 s on 16 vCPUs (Intel Xeon).", "RPBE single points on 4 structures in our DFT code, with a search for lower electronic states (121 atoms): 161 s on 16 vCPUs (Intel Xeon).", "HSE06-D3(BJ) single points on 4 structures in our DFT code, with a search for lower electronic states (121 atoms): 75 s on one H100.", "ωB97M-V single points on 4 structures in our DFT code, with a search for lower electronic states (121 atoms): 112 s on one H100.", "r²SCAN+rVV10 force constants by finite differences in our DFT code, 5 runs (101 to 121 atoms): 250 to 2,315 s each on 16 vCPUs (AMD EPYC, AMD EPYC 9755, Intel Xeon Platinum 8259CL).", "r²SCAN+rVV10 force constants by finite differences in our DFT code, 2 runs (5 to 20 atoms): 90 to 292 s each on 8 vCPUs (AMD EPYC).", "single points of a molecule or a capped cluster in HSE06-D3(BJ), ωB97M-V, r²SCAN+rVV10, in a triple-zeta basis, in our DFT code, 7 runs (5 to 33 atoms): 6 to 83 s each on 8 vCPUs (AMD EPYC, Intel Xeon).", "CCSD(T) of a molecule or a capped cluster in a triple-zeta basis, with MP2 in a quadruple-zeta one, in our DFT code, 2 runs (5 to 13 atoms): 5 to 318 s each on 8 vCPUs (AMD EPYC, Intel Xeon).", "CCSD(T) of a molecule or a capped cluster in a triple-zeta basis, with MP2 in a quadruple-zeta one, in our DFT code (20 atoms): 32 s on 16 vCPUs (AMD EPYC).", "CCSD(T) of a molecule or a capped cluster in a triple-zeta basis, with MP2 in a quadruple-zeta one, in our DFT code, 4 runs (28 to 33 atoms): 156 to 514 s each on 32 vCPUs (AMD EPYC, Intel Xeon)."]}